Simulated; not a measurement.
{"formula": "RbBrO3", "space_group": "R3m", "property": "second-order optical susceptibility", "method": {"name": "r²SCAN perturbation theory to third order, for the electrons at low frequency with the ions held", "program": "The DFT code, with our own scripts for the figures over directions", "known_error": "In our tests on 17 crystals with gaps over 1.5 eV in r²SCAN, a main entry was typically 15% from the one measured with infrared light and at worst 3 times it, in NaNO₂, and small entries were far rougher."}, "notes": ["The response has local fields but no excitons, and keeps r²SCAN's own gap, which is about 4.4 eV on its k-mesh, though a mesh can miss the band edges.", "d is half of χ⁽²⁾, in Voigt's notation with x along a and z along c. Symmetry, and Kleinman's at low frequency, gives the entries that aren't listed, and all change sign in the inverted crystal.", "A powder's d is Kurtz and Perry's root mean square over orientations, which ignores phase matching. The largest d is a size, without its sign.", "Miller's ratio is the powder's d over the cube of the mean linear susceptibility.", "The remaining notes are on the crystal's structure and ground state.", "The gap in r²SCAN is typically 20 to 30% too narrow, by our tests."], "caution": "The crystal's structure or ground state is in some doubt; see the notes after the results.", "structure": {"cell": {"a": 6.204, "c": 8.099}, "sites": [["Rb", "3a", 0, 0, 0], ["Br", "3a", 0, 0, 0.4731], ["O", "9b", 0.1409, 0.8591, 0.3877]], "relaxed_in": "r²SCAN", "starting_structure": "a calculated one from the Materials Project"}, "values": {"powder_d_pm_per_V": 1.98, "largest_d_with_pump_and_harmonic_polarised_alike_pm_per_V": 2.56, "light_polarised_for_that_d": "at θ = 47° from z and φ = 30° from x", "d_pm_per_V": {"d33": 1.98, "d31": 1.52, "d22": -0.68}, "refractive_indices_for_light_polarised": {"across c": 1.696, "along c": 1.564}, "miller_ratio_pm_per_V": 0.38}, "ground_state": {"method": "r²SCAN", "program": "dft", "energy_above_hull_meV_per_atom": 134, "magnetic_order": "none"}, "notes_on_the_results": {"notes": ["The remaining notes are on the crystal's structure and ground state.", "Learned potentials relaxed some other structures of this formula and put them higher, and DFT didn't calculate them, so one may still be lower."]}, "run_times": {"this_property": ["r²SCAN DFPT Raman tensors and χ⁽²⁾ with their ground state (5 atoms, 4×4×4 k-mesh, 5×5×5 k-mesh for the density and further k-points of its own for the field's response): 11 s on 16 vCPUs (AMD EPYC)."]}}